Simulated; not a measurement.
{"formula": "TaMoFe4", "space_group": "F-43m", "property": "Bader charges", "method": {"name": "r²SCAN, with Bader's analysis of the density", "program": "our DFT code", "known_error": "In our tests on over 100 crystals, our DFT code's and VASP's mean charges of an element differed by 0.01 e in the median, and by about 0.3 e at most, in perchlorates, where our DFT code's match a calculation with all the electrons."}, "notes": ["A Bader charge is not an oxidation state: in a salt it's usually smaller, and in an alloy it also counts how the atoms share the space.", "Our own script averages the atoms' charges, and gives any maximum of the density on a bond between two like atoms of a non-metal or metalloid to those atoms.", "Electrons between the atoms, as in an electride, count as an atom's unless the density has a maximum there.", "The values leave out spin–orbit coupling.", "The remaining notes are on the crystal's structure and ground state.", "r²SCAN puts the magnetic metals Cr, Fe and Co too low in energy beside many of their compounds, so one that has been made can seem unstable, most of all where that element is among its competing phases.", "r²SCAN can give a metal moments that are too large, or that the real one lacks, and can choose the wrong order."], "structure": {"cell": {"a": 6.82}, "sites": [["Ta", "4a", 0, 0, 0], ["Mo", "4c", 0.25, 0.25, 0.25], ["Fe", "16e", 0.6247, 0.6247, 0.6247]], "relaxed_in": "r²SCAN", "starting_structure": "a calculated one from the Alexandria database"}, "values": {"mean_charges_e": {"Ta": 1.0, "Mo": 0.12, "Fe": -0.28}, "mean_basin_volumes_Å3": {"Ta": 14.7, "Mo": 16.3, "Fe": 12.1}}, "ground_state": {"method": "r²SCAN", "program": "our DFT code", "energy_above_hull_meV_per_atom": 77, "magnetic_order": "ferromagnetic"}, "run_times": {"this_property": ["Our DFT code, r²SCAN single point with Bader charges (6 atoms, 10×10×10 k-mesh, spin-polarised): 48 s on 4 vCPUs (Intel Xeon)."]}}